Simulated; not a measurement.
{"formula": "Na2Al2Si3O10·3H2O", "space_group": "Cc", "property": "effective masses", "method": {"name": "r²SCAN without spin–orbit coupling or phonons, as the bare bands' conductivity masses, averaged over each edge's carriers at 300 K", "program": "The DFT code and BoltzTraP2 26.3.1", "known_error": "We have no test on bands as narrow as its holes', whose masses depend strongly on the functional, and whose real carriers often hop as small polarons, while in our tests the electrons' masses of 12 semiconductors were 8% off HSE06's."}, "notes": ["A carrier's mass is the harmonic mean over directions.", "The distance to the next band is the least at one k-point, among the states within 0.1 eV of the edge.", "Values are capped at 50 mₑ. A heavier mass is only rough, and the interpolation's noise can make it far too light.", "Coordinates of k are in the reciprocal axes of the conventional cell.", "The remaining notes are on the crystal's structure and ground state.", "The gap in r²SCAN is typically 20 to 30% too narrow, by our tests."], "caution": "The crystal's structure or ground state is in some doubt; see the notes after the results.", "values": {"electron_mass_mₑ": 0.51, "electron_masses_by_direction_mₑ": {"along b": 0.52, "across that direction": 0.51}, "electron_density_of_states_mass_mₑ": 0.51, "effective_density_of_conduction_states_at_300_K_per_cm3": 9.1e+18, "conduction_bottom_at": "Γ", "distance_to_the_next_conduction_band_eV": 1.65, "hole_mass_mₑ": 5.6, "hole_masses_by_direction_mₑ": {"along a": 2.0, "normal to the ab plane": 33, "along b": "over 50"}, "hole_density_of_states_mass_mₑ": 8.5, "effective_density_of_valence_states_at_300_K_per_cm3": 6.2e+20, "valence_top_at": "zone-boundary point k = (0, 1, 0)", "distance_to_the_next_valence_band_eV": 0.0}, "structure": {"cell": {"a": 6.478, "b": 19.244, "c": 9.928, "beta": 111.26}, "sites": [["Na", "4a", 0, 0.1211, 0], ["Na", "4a", 0.176, 0.3289, 0.6725], ["Al", "4a", 0.1821, 0.2155, 0.432], ["Al", "4a", 0.2784, 0.0411, 0.6108], ["H", "4a", 0.1068, 0.459, 0.5221], ["H", "4a", 0.3129, 0.4719, 0.6573], ["H", "4a", 0.3568, 0.1368, 0.8958], ["H", "4a", 0.3217, 0.2113, 0.9424], ["H", "4a", 0.5784, 0.4875, 0.352], ["H", "4a", 0.3695, 0.5032, 0.3825], ["Si", "4a", 0.0637, 0.3302, 0.2071], ["Si", "4a", 0.3267, 0.3649, 0.9982], ["Si", "4a", 0.3644, 0.0803, 0.3315], ["O", "4a", 0.0158, 0.0778, 0.5526], ["O", "4a", 0.1228, 0.3979, 0.8605], ["O", "4a", 0.2016, 0.2974, 0.3637], ["O", "4a", 0.3205, 0.1623, 0.9692], ["O", "4a", 0.2254, 0.1503, 0.3248], ["O", "4a", 0.2449, 0.4371, 0.5824], ["O", "4a", 0.2334, 0.3404, 0.1207], ["O", "4a", 0.2661, 0.0414, 0.1783], ["O", "4a", 0.3581, 0.0288, 0.4598], ["O", "4a", 0.4617, 0.0969, 0.735], ["O", "4a", 0.365, 0.2215, 0.6121], ["O", "4a", 0.4248, 0.4727, 0.3253], ["O", "4a", 0.4096, 0.2976, 0.931]], "relaxed_in": "r²SCAN", "starting_structure": "a calculated one from the Materials Project"}, "ground_state": {"method": "r²SCAN", "program": "dft", "energy_above_hull_meV_per_atom": 28, "magnetic_order": "none"}, "notes_on_the_results": {"notes": ["The valence band comes within 0.02 eV of its top at Γ too.", "Holes, whose edge lies at the zone-boundary point k = (0, 1, 0): 1.99 mₑ along a, 32.6 normal to the ab plane and 430 along b, with a harmonic mean of 5.60. Their band comes within 0.02 eV of that edge at Γ, where the gap counts as direct. Their density-of-states mass, with all bands and valleys, is 8.48 mₑ. At the edge's own wavevector, the next band lies 0.05 eV lower. Among the states within 0.1 eV of the edge, that vertical distance falls to zero.", "The remaining notes are on the crystal's structure and ground state.", "The crystal's relaxation moved far from the starting structure."]}, "run_times": {"this_property": ["r²SCAN single point with band energies, 5 runs (52 atoms, 20 k-points): from 25 s (bands at 38 k-points) to 2.9 min (bands at 320 k-points) on 16 vCPUs (AMD EPYC), summing to 7.6 min.", "BoltzTraP2, band interpolation and Boltzmann transport (52 atoms, 8 bands, 310 irreducible k-points): 6 s on 4 vCPUs (Intel Xeon).", "Together these used 2.0 vCPU-hours."]}}